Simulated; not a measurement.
{"formula": "Ca2LaSbO6", "space_group": "P2_1/c", "property": "Seebeck coefficient against doping and temperature", "of": {"carriers": "electrons"}, "method": {"name": "Boltzmann equation at a constant relaxation time, on r²SCAN's bands with spin–orbit coupling", "program": "The DFT code and BoltzTraP2 26.3.1", "known_error": "In our only tests with gaps over 1 eV in r²SCAN, on three oxides and TiCoSb, whose gaps reach 2.2 eV, it fell short of all 14 measured coefficients, typically by a third. Our checks add no k-points between the lines that a note describes, so a value can occasionally be off by several times what they show, above all where many bands cross near an edge, as in a supercell."}, "notes": ["Each mass is that of one parabolic band with as many electrons and the same conductivity or Seebeck coefficient.", "The values without an axis are for grains of all orientations side by side. In so low a symmetry the axes are the conductivity's principal ones, which are found anew at each doping and temperature.", "While one sign of carrier conducts, the coefficient depends on how the relaxation time changes with energy, and not on its length. The second set of values has scattering in proportion to the density of states, which in doped crystals missed measurements by more, nearly always falling short, and sometimes had the wrong sign.", "Doping only moves the Fermi level in the static crystal's bands, which is crude at 10²¹ per cm³. Phonon drag and polarons are left out, and whether the crystal can be so doped or so heated isn't calculated.", "The remaining notes are on the crystal's structure and ground state.", "A real form can lie above another if it is made at high pressure or temperature. DFT can also misrank two forms, as r²SCAN puts rutile above anatase, and hcp Co above bcc.", "The gap in r²SCAN is typically 20 to 30% too narrow, by our tests."], "structure": {"cell": {"a": 5.67, "b": 5.984, "c": 10.044, "beta": 124.73}, "sites": [["Ca", "4e", 0.2497, 0.0488, 0.737], ["La", "2a", 0, 0, 0], ["Sb", "2d", 0.5, 0, 0.5], ["O", "4e", 0.1551, 0.0756, 0.278], ["O", "4e", 0.2553, 0.6708, 0.046], ["O", "4e", 0.4191, 0.2249, 0.0838]], "relaxed_in": "r²SCAN", "starting_structure": "a calculated one from the Materials Project"}, "values": {"net_doping_per_cm3": [1e+18, 1e+19, 1e+20, 1e+21], "seebeck_coefficient_microvolt_per_K": {"300 K": [-481, -286, -118, -69], "600 K": [-600, -403, -224, -116], "900 K": [-687, -489, -300, -148]}, "seebeck_coefficient_with_scattering_by_density_of_states_microvolt_per_K": {"300 K": [-430, -237, -73, -2], "600 K": [-516, -319, -133, -19], "900 K": [-578, -381, -190, -49]}, "seebeck_coefficient_by_axis_microvolt_per_K": {"best conducting": {"300 K": [-483, -288, -121, -67], "600 K": [-601, -405, -224, -110], "900 K": [-683, -486, -296, -140]}, "second": {"300 K": [-479, -284, -116, -68], "600 K": [-596, -400, -220, -117], "900 K": [-685, -488, -300, -152]}, "third": {"300 K": [-479, -284, -116, -74], "600 K": [-602, -405, -227, -123], "900 K": [-694, -497, -308, -157]}}, "conductivity_over_relaxation_time_1e18_per_ohm_m_s": {"300 K": [0.03, 0.3, 2.9, 23], "600 K": [0.028, 0.27, 2.6, 22], "900 K": [0.024, 0.24, 2.3, 20]}, "conductivity_over_relaxation_time_by_axis_1e18_per_ohm_m_s": {"best conducting": {"300 K": [0.037, 0.37, 3.6, 29], "600 K": [0.034, 0.34, 3.3, 27], "900 K": [0.03, 0.3, 2.9, 24]}, "second": {"300 K": [0.031, 0.3, 2.9, 22], "600 K": [0.027, 0.27, 2.6, 20], "900 K": [0.023, 0.23, 2.3, 19]}, "third": {"300 K": [0.023, 0.23, 2.2, 18], "600 K": [0.021, 0.21, 2.0, 17], "900 K": [0.019, 0.19, 1.8, 16]}}, "fermi_level_above_the_conduction_band_bottom_eV": {"300 K": [-0.08, -0.02, 0.08, 0.26], "600 K": [-0.22, -0.1, 0.04, 0.24], "900 K": [-0.4, -0.22, -0.03, 0.21]}, "conductivity_mass_in_electron_masses": {"300 K": [0.92, 0.93, 0.98, 1.2], "600 K": [1.0, 1.0, 1.1, 1.3], "900 K": [1.2, 1.2, 1.2, 1.4]}, "seebeck_mass_in_electron_masses": {"300 K": [0.91, 0.91, 0.95, 2.4], "600 K": [1.1, 1.1, 1.3, 2.2], "900 K": [1.5, 1.5, 1.6, 2.0]}, "highest_power_factor_over_relaxation_time_1e10_W_per_m_K2_s": {"300 K": 11, "600 K": 29, "900 K": 44}, "doping_at_that_power_factor_per_cm3": {"300 K": 1e+21, "600 K": 1e+21, "900 K": 1e+21}, "seebeck_coefficient_at_that_power_factor_microvolt_per_K": {"300 K": -69, "600 K": -116, "900 K": -148}, "with_a_coefficient_of_at_least_100_microvolt_per_K": {"highest_power_factor_over_relaxation_time_1e10_W_per_m_K2_s": {"300 K": 4.0}, "doping_at_that_power_factor_per_cm3": {"300 K": 1e+20}, "seebeck_coefficient_at_that_power_factor_microvolt_per_K": {"300 K": -102}}, "gap_of_these_bands_eV": 4.29}, "ground_state": {"method": "r²SCAN", "program": "dft", "energy_above_hull_meV_per_atom": 64, "magnetic_order": "none"}, "notes_on_the_results": {"notes": ["The bands have a gap of 4.29 eV, against a gap of 4.29 eV without spin–orbit coupling. r²SCAN puts empty f bands too low and filled ones too high, so these results would be unreliable if the narrow f bands of La lay near a band edge, which this calculation doesn't tell.", "Within 0.3 eV of their bottom, the conduction bands have minima at Γ (one valley), at the zone-boundary point k = (0.5, 0.5, −0.5) (one valley, shared by 2 bands, 0.20 eV higher) and at Γ (one valley, 0.20 eV higher). Here k is in the reciprocal axes of the conventional cell. Valleys with a barrier of under 15 meV between them count as one. Where two bands cross, the interpolation can make the crossing look like a valley.", "The sums count the calculated bands' states within 1.2 eV of the band edges, with BoltzTraP2's limit on the Fermi function's argument (fd._FD_XMAX) set to 60. For the second set, our script finds the mean squared velocity at each energy in bins of 0.005 meV, on up to eight randomly shifted k-meshes.", "BoltzTraP2 interpolated the bands from 1,076 k-points that symmetry leaves distinct, and misses further points near the edges by about 1 meV. The crystal's lattice planes lie up to 8.3 Å apart, so each k-point near a band edge was put on a line of 16 across the zone, at right angles to those planes. As a check, the sums were repeated with lines of half as many, and with a Fourier series that is smoother from one line to the next, each time with other random shifts. That changes the given tables of Seebeck coefficients and conductivities by 1% or less, with a coefficient's size taken as at least 86 μV/K and at most 500.", "The highest power factor is sought among the dopings of 10¹⁷ to 10²¹ per cm³ that give the coefficient the carriers' own sign, and leave the Fermi level within 0.5 eV of the gap. At 300, 600 and 900 K it is still rising at one of those limits. At 300 K its coefficient is under 100 μV/K in size, so the carriers' own conduction of heat would leave a poor thermoelectric.", "The remaining notes are on the crystal's structure and ground state.", "The crystal lies 64 meV per atom above another structure of this formula, one from the Materials Project in space group Pc."]}, "run_times": {"this_property": ["r²SCAN+SOC single point with band energies, 6 runs (20 atoms, 36 k-points): from 40 s (bands at 45 k-points) to 4.2 min (bands at 227 k-points) on 16 vCPUs, summing to 17 min.", "BoltzTraP2, band interpolation and Boltzmann transport, 3 runs (20 atoms, 17 bands): from 30 s (548 irreducible k-points) to 35 s (1,076 irreducible k-points) on 4 vCPUs (AMD EPYC), summing to 96 s.", "BoltzTraP2, band interpolation and search for valleys (20 atoms, 17 bands, 172 irreducible k-points): 3 s on 4 vCPUs (AMD EPYC).", "Together these used 4.7 vCPU-hours."]}}